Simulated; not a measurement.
{"formula": "Ba2GdInTe5", "space_group": "Cmc2_1", "property": "the band gap in the modified Becke–Johnson potential, a semilocal stand-in for a hybrid", "method": {"name": "the mBJ potential, starting from the crystal as relaxed in r²SCAN+rVV10", "program": "VASP 6.6.1", "run_in": "mBJ", "in_general": "Tran and Blaha's potential (2009) is made for gaps. It is self-consistent on the ground state's structure and magnetic order, without spin–orbit coupling. In our tests against measured gaps, it erred by 0.2 eV without bias for 29 common s–p semiconductors, where r²SCAN was 0.55 too low. mBJ averaged 0.7 too low for wide-gap insulators, 0.4 for empty d shells and 1.3 for copper(I). Open d shells can be far off. VASP gives the potential and its levels, and our own scripts find the band edges.", "caveats": ["In an insulator, potentials of this kind put the f levels of Gd too near the Fermi level. So a real gap that involves them usually comes out too small, and is often missing where the shell holds electrons. With a partly filled shell mBJ's gap can also depend on the program. In our four tests, VASP and an all-electron code differed by 0.2 eV with Gd, and by 0.6 to 1.2 with Eu or Np, in both directions.", "The authors of mBJ fitted its two parameters to the measured band gaps of 23 solids, and this crystal may have been among them."]}, "notes": ["In an insulator, potentials of this kind put the f levels of Gd too near the Fermi level. So a real gap that involves them usually comes out too small, and is often missing where the shell holds electrons. With a partly filled shell mBJ's gap can also depend on the program. In our four tests, VASP and an all-electron code differed by 0.2 eV with Gd, and by 0.6 to 1.2 with Eu or Np, in both directions."], "structure": {"cell": {"a": 4.56, "b": 20.265, "c": 14.185}, "sites": [["Ba", "4a", 0, 0.1189, 0], ["Ba", "4a", 0, 0.1298, 0.3659], ["Gd", "4a", 0, 0.2085, 0.6645], ["In", "4a", 0, 0.4438, 0.2485], ["Te", "4a", 0, 0.048, 0.6315], ["Te", "4a", 0, 0.2925, 0.0196], ["Te", "4a", 0, 0.3102, 0.319], ["Te", "4a", 0, 0.3569, 0.6808], ["Te", "4a", 0, 0.4958, 0.9207]], "relaxed_in": "r²SCAN+rVV10", "starting_structure": "a measured one from the Crystallography Open Database"}, "values": {"band_gap_in_mBJ_in_eV": 0.93, "excess_of_the_least_direct_gap_over_the_band_gap_in_mBJ_in_eV": 0}, "notes_on_the_results": {"notes": ["Band gap in mBJ, by VASP, on the structure and in the magnetic order that r²SCAN+rVV10 gave: 0.93 eV, direct. That is in the zone of the magnetic cell, which is twice as large as the crystal's primitive cell and folds its bands.", "The potential's strength c, which follows from the cell's mean of |∇ρ|/ρ, is 1.20. Becke and Johnson's own potential has c = 1.", "Band gap in r²SCAN+rVV10 itself, by our DFT code in the ground state: 1.05 eV, direct.", "Moments within atomic spheres in mBJ: Gd 6.81 μB (r²SCAN+rVV10 has 7.02)."]}, "run_times": {"this_calculation": ["VASP, mBJ ground state and band-edge search, including its r²SCAN start (36 atoms, 8 k-points, spin-polarised): 5.4 h on 60 vCPUs (AMD EPYC)."]}}